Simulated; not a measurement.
{"formula": "ThAgSn", "space_group": "P6_3/mmc", "property": "electric field gradients and quadrupole couplings", "method": {"name": "r²SCAN", "program": "dft", "known_error": "In our tests on 74 crystals, 83 quadrupole couplings of various elements lay typically 10% from the measured ones, and within 25% four times in five, though small ones can be far off."}, "notes": ["The gradients are for atoms at rest. Vzz is the tensor's principal value of largest size. A coupling is the size of eQVzz/h, for the isotope's tabulated quadrupole moment Q (Stone, IAEA, INDC(NDS)-0833, 2021).", "Spin–orbit coupling is left out, which can move the gradients at and beside Th and Sn. In our tests it moved some heavy elements' by next to nothing, and Bi's in Bi₂Se₃ by over half.", "We haven't compared a gradient at Th with measurement, so the known error doesn't cover it."], "caution": "Some of these results are doubtful; see the notes after them.", "values": {"sites": {"Th": {"Vzz_1e21_V_per_m2": -11.3, "asymmetry": 0.0, "Vzz_axis": "along c", "isotope": "229Th", "quadrupole_coupling_size_MHz": 851, "highest_NQR_line_MHz": 255}, "Ag": {"Vzz_1e21_V_per_m2": 7.48, "asymmetry": 0.0}, "Sn": {"Vzz_1e21_V_per_m2": -3.71, "asymmetry": 0.0}}}, "structure": {"cell": {"a": 4.787, "c": 7.684}, "sites": [["Th", "2a", 0, 0, 0], ["Ag", "2c", "1/3", "2/3", 0.25], ["Sn", "2d", "1/3", "2/3", 0.75]], "relaxed_in": "r²SCAN", "starting_structure": "a calculated one from the Open Quantum Materials Database"}, "ground_state": {"method": "r²SCAN", "program": "dft", "energy_above_hull_meV_per_atom": 0, "magnetic_order": "none"}, "notes_on_the_results": {"notes": ["At Ag and Sn, a coarser mesh of k-points may change the gradient by up to a quarter, or by 0.04 × 10²¹ V/m² where it is small."]}, "run_times": {"this_property": ["r²SCAN single point with electric field gradients (6 atoms, 3,179 k-points): 15 s on 16 vCPUs (Intel Xeon).", "r²SCAN single point with electric field gradients (6 atoms, 1,521 k-points): 20 s on 4 vCPUs (Intel Xeon).", "Together these used 5.3 vCPU-minutes."]}}